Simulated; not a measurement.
{"formula": "C28H34", "space_group": "P-1", "property": "Bader charges", "method": {"name": "r²SCAN+rVV10, with Bader's analysis of the density", "program": "our DFT code", "known_error": "In our tests on over 100 crystals, our DFT code's and VASP's mean charges of an element differed by 0.01 e in the median, and by about 0.3 e at most, in perchlorates, where our DFT code's match a calculation with all the electrons."}, "notes": ["Sites are numbered by element in the order of the structure's list, and are given only where an element's atoms differ by 0.05 e or more.", "A Bader charge is not an oxidation state: in a salt it's usually smaller, and in an alloy it also counts how the atoms share the space.", "Our own script averages the atoms' charges, and gives any maximum of the density on a bond between two like atoms of a non-metal or metalloid to those atoms.", "The remaining notes are on the crystal's structure and ground state.", "In a crystal of molecules, the gap in r²SCAN+rVV10 was typically 35 to 45% narrower than by G₀W₀ in our tests."], "values": {"mean_charges_e": {"C": -0.02, "H": 0.02}, "charges_of_unlike_sites_e": {"C1": -0.04, "C2": -0.02, "C3": -0.03, "C4": 0.09, "C5": 0.03, "C6": -0.01, "C7": -0.05, "C8": -0.02, "C9": -0.01, "C10": -0.03, "C11": -0.05, "C12": -0.04, "C13": -0.04, "C14": -0.05, "H1": 0.01, "H2": -0.01, "H3": 0.05, "H4": 0.01, "H5": 0.02, "H6": 0.01, "H7": -0.01, "H8": 0.0, "H9": -0.01, "H10": 0.03, "H11": 0.04, "H12": 0.04, "H13": -0.01, "H14": 0.02, "H15": 0.04, "H16": 0.04, "H17": 0.01}, "mean_basin_volumes_Å3": {"C": 10.0, "H": 6.9}}, "structure": {"cell": {"a": 6.446, "b": 6.837, "c": 12.299, "alpha": 93.72, "beta": 93.23, "gamma": 104.75}, "sites": [["C", "2i", 0.0185, 0.3087, 0.4652], ["C", "2i", 0.0911, 0.1642, 0.7964], ["C", "2i", 0.1014, 0.5657, 0.2019], ["C", "2i", 0.1205, 0.7855, 0.1775], ["C", "2i", 0.1518, 0.8084, 0.0549], ["C", "2i", 0.1745, 0.6404, 0.5607], ["C", "2i", 0.1893, 0.4463, 0.5245], ["C", "2i", 0.3051, 0.9326, 0.2472], ["C", "2i", 0.3536, 0.7851, 0.6257], ["C", "2i", 0.3472, 0.7486, 0.0136], ["C", "2i", 0.3482, 0.1411, 0.2358], ["C", "2i", 0.3975, 0.9928, 0.6135], ["C", "2i", 0.4353, 0.8694, 0.3246], ["C", "2i", 0.4855, 0.7205, 0.7023], ["H", "2i", 0.0325, 0.5348, 0.8492], ["H", "2i", 0.0049, 0.7163, 0.0088], ["H", "2i", 0.0378, 0.1625, 0.4344], ["H", "2i", 0.0929, 0.0102, 0.8147], ["H", "2i", 0.0701, 0.5427, 0.287], ["H", "2i", 0.117, 0.1779, 0.71], ["H", "2i", 0.162, 0.9658, 0.0383], ["H", "2i", 0.2267, 0.2701, 0.8441], ["H", "2i", 0.2474, 0.5195, 0.1856], ["H", "2i", 0.2508, 0.1967, 0.1765], ["H", "2i", 0.3021, 0.0467, 0.5526], ["H", "2i", 0.3389, 0.4044, 0.5408], ["H", "2i", 0.3335, 0.5865, 0.0171], ["H", "2i", 0.3671, 0.7829, 0.9287], ["H", "2i", 0.4051, 0.7101, 0.3385], ["H", "2i", 0.453, 0.5604, 0.7156], ["H", "2i", 0.4944, 0.8319, 0.0619]], "relaxed_in": "r²SCAN+rVV10", "starting_structure": "a measured one from the Crystallography Open Database"}, "ground_state": {"method": "r²SCAN+rVV10", "program": "our DFT code", "energy_above_hull_meV_per_atom": 93, "magnetic_order": "none"}, "notes_on_the_results": {"notes": ["The remaining notes are on the crystal's structure and ground state.", "Its volume ends 6% smaller than in the measured structure from which it began. The calculation leaves out thermal and zero-point expansion."]}, "run_times": {"this_property": ["Our DFT code, r²SCAN+rVV10 single point with Bader charges (62 atoms, 90 k-points): 62 s on 16 vCPUs (Intel Xeon)."]}}